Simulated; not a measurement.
{"property": "energy of a planar fault", "host": "AlAs", "host_structure": "zinc-blende", "fault": "antiphase boundary on (1 1 0)", "condition": "−2% of biaxial strain", "series": ["The antiphase boundary on (1 1 0) in zinc-blende AlAs, by biaxial strain"], "definition": "The energy is the excess over the perfect crystal, for each unit of the fault's area. The two elements change places across the boundary, so that as built like atoms bond, as many of each. As it relaxed, its two sides moved 0.5 Å sideways from the ideal structure's. The strain lies in the fault's plane, and the crystal is free along the normal.", "method": "r²SCAN, with plane waves and PAW, in a periodic cell of 60 atoms with no vacuum, and two boundaries in its 61 Å. Its structure was searched for in the unstrained neutral crystal. The learned potential PET-MAD relaxed 4 shaken starts, and 4 in cells doubled in the plane. r²SCAN relaxed the ideal structure, the potential's lowest and a shake of the best, with the atoms and the cell's third vector free. No atom was added or removed. The best was then shaken and relaxed again with the biaxial strain, so a quite different form that this favours would be missed. The plane waves faded out smoothly about a cutoff of 390 eV, with Gaussian smearing of 0.01 eV, and energies are taken to zero width. It was relaxed on 7×5×1 k-points, and its energy is on 12×8×1. The DFT code's search for lower electronic states ran on each final structure, and included magnetic ones. HSE06, PBEsol and LDA repeated it as single points on r²SCAN's structures, at 300, 300 and 300 eV. The structures were scaled by 0.999 for PBEsol and 0.991 for LDA, which brings the pure host to that functional's own volume. HSE06 took the coarser mesh, and its energies add r²SCAN's change from that to the finer one. TASK gave band edges alone. There is no spin–orbit coupling, and no vibration or temperature. Neighbours are listed out to 3.00 Å, or to 1.22 times the nearest one's distance if that is more.", "known_errors": "Boundaries of this sort haven't been checked against measurements. Cells half as long again moved 14 faults' energies by 1.2 mJ/m² (0.5%) on average, and at most by 9 (2.5%). A search with about three times the starts changed none of 19 boundaries drawn at random. The effect of strain or of carriers hasn't been checked against measurements.", "fault_energy_mJ_per_m2": {"r2SCAN": 1042, "HSE06": 986, "PBEsol": 906, "LDA": 942}, "agreement": "The methods agree on the sign. They span 136, or 14% of their mean size.", "band_edges": {"about": "These are one-electron levels of the repeated cell, with no exciton. Each shift is from the perfect crystal's edge, aligned by the atoms' potentials midway between faults, and a narrowing over the gap means that the bands overlap. r²SCAN looked for the edges at the crystal's valleys and along lines of the plane's zone, and the other functionals took its best k-points, which are in the cell's first two reciprocal vectors. A share is a level's within 4 Å of a fault's middle, where 27% of the atoms lie. A level that the fault binds weakly or repels depends on the faults' spacing. A shift away from the gap comes from the repetition, and a lone fault has none. Against 12 measured falls of an exciton's energy at stacking faults, HSE06's narrowing had a median error of 23% (0.03 eV). It was within 15% for six of seven faults in 4H-SiC and 78% too large for the (4,1) fault, and 31 to 52% too small in GaN, ZnO and GaAs. Other boundaries' levels weren't checked. Cells half as long again moved five narrowings by 0.02 eV (14%) on average, and more than doubled 3C-SiC's, which is polar.", "HSE06": {"perfect_gap_eV": 1.802, "narrowing_eV": 0.314, "last_filled_level": {"shift_eV": 0.272, "share_near_a_fault": 0.68, "k_in_the_plane": [0.0, 0.0]}, "first_empty_level": {"shift_eV": -0.043, "share_near_a_fault": 0.31, "k_in_the_plane": [0.0, 0.0]}}, "r2SCAN": {"perfect_gap_eV": 1.523, "narrowing_eV": 0.353, "last_filled_level": {"shift_eV": 0.292, "share_near_a_fault": 0.69, "k_in_the_plane": [0.0, 0.0]}, "first_empty_level": {"shift_eV": -0.062, "share_near_a_fault": 0.34, "k_in_the_plane": [0.0, 0.0]}}, "TASK": {"perfect_gap_eV": 2.15, "narrowing_eV": 0.526, "last_filled_level": {"shift_eV": 0.432, "share_near_a_fault": 0.74, "k_in_the_plane": [0.0, 0.0]}, "first_empty_level": {"shift_eV": -0.095, "share_near_a_fault": 0.4, "k_in_the_plane": [0.0, 0.0]}}, "agreement_on_the_narrowing": "The methods agree on the sign. They span 0.212, or 53% of their mean size."}, "at_the_fault_r2SCAN": {"energy_for_each_cell_of_the_plane_meV": 1424.4, "area_of_that_cell_ang2": 21.9, "on_the_coarser_mesh_mJ_per_m2": 1042, "expansion_along_the_normal_ang": 0.104, "nearest_inequivalent_atoms": [{"element": "Al", "height_ang": -5.16, "neighbours_ang": "2 As at 2.426, 1 As at 2.435, 1 As at 2.443"}, {"element": "As", "height_ang": -5.11, "neighbours_ang": "2 Al at 2.426, 2 Al at 2.457"}, {"element": "As", "height_ang": -3.13, "neighbours_ang": "2 Al at 2.420, 1 Al at 2.435, 1 Al at 2.451"}, {"element": "Al", "height_ang": -3.08, "neighbours_ang": "2 As at 2.420, 1 As at 2.458, 1 As at 2.483"}, {"element": "As", "height_ang": -1.09, "neighbours_ang": "2 Al at 2.451, 1 As at 2.451, 1 Al at 2.483"}, {"element": "Al", "height_ang": -1.0, "neighbours_ang": "3 As at 2.451, 1 Al at 2.530"}]}, "perfect_crystal_r2SCAN": {"space_group": "F-43m (216)", "unstrained_cell_to_which_the_indices_refer": {"a_ang": 5.679, "b_ang": 5.679, "c_ang": 5.679, "alpha": 90.0, "beta": 90.0, "gamma": 90.0}, "bulk_modulus_at_fixed_shape_and_sites_GPa": 76, "unstrained_gap_eV": 1.81, "stress_xx_yy_zz_GPa_tension_positive": [-3.8, -2.8, 0.0], "atoms": [{"element": "Al", "neighbours_ang": "2 As at 2.427, 2 As at 2.448", "bader_charge_e": 2.13}, {"element": "As", "neighbours_ang": "2 Al at 2.427, 2 Al at 2.448", "bader_charge_e": -2.13}]}, "structure_r2SCAN": {"space_group": "Pmma (51)", "cell_ang": [[3.935, 0.0, 0.0], [0.0, 5.565, 0.0], [0.0, 0.0, 61.204]], "atoms_ang": ["Al 1.967 3.012 0.913", "As 0.000 4.432 0.916", "Al 0.000 0.228 2.952", "As 1.967 1.648 2.943", "Al 1.967 3.011 4.973", "As 0.000 4.431 4.988", "Al 0.000 0.228 7.026", "As 1.967 1.647 7.002", "Al 1.967 3.012 9.027", "As 0.000 4.430 9.069", "Al 0.000 0.246 11.102", "As 1.967 1.654 11.048", "Al 1.967 2.863 13.179", "As 0.000 4.321 13.088", "As 0.000 -0.138 15.276", "Al 1.967 1.320 15.185", "As 1.967 2.529 17.317", "Al 0.000 3.937 17.262", "As 0.000 -0.247 19.296", "Al 1.967 1.171 19.337", "As 1.967 2.536 21.363", "Al 0.000 3.955 21.338", "As 0.000 -0.249 23.377", "Al 1.967 1.172 23.391", "As 1.967 2.535 25.421", "Al 0.000 3.955 25.413", "As 0.000 -0.249 27.448", "Al 1.967 1.171 27.452", "As 1.967 2.534 29.483", "Al 0.000 3.954 29.483", "As 0.000 -0.249 31.518", "Al 1.967 1.171 31.515", "As 1.967 2.535 33.545", "Al 0.000 3.955 33.554", "As 0.000 -0.249 35.590", "Al 1.967 1.172 35.575", "As 1.967 2.536 37.603", "Al 0.000 3.955 37.628", "As 0.000 -0.247 39.671", "Al 1.967 1.171 39.629", "As 1.967 2.529 41.650", "Al 0.000 3.937 41.704", "As 0.000 -0.138 43.690", "Al 1.967 1.320 43.781", "Al 1.967 2.863 45.787", "As 0.000 4.321 45.878", "Al 0.000 0.246 47.864", "As 1.967 1.654 47.919", "Al 1.967 3.012 49.939", "As 0.000 4.430 49.898", "Al 0.000 0.228 51.940", "As 1.967 1.647 51.965", "Al 1.967 3.011 53.993", "As 0.000 4.431 53.978", "Al 0.000 0.228 56.015", "As 1.967 1.648 56.023", "Al 1.967 3.012 58.054", "As 0.000 4.432 58.050", "Al 0.000 0.229 60.085", "As 1.967 1.648 60.085"]}, "run_times": ["r²SCAN relaxation of the perfect crystal, in the DFT code (2 atoms): 7 s on 8 vCPUs (AMD EPYC).", "a search of a boundary's structures on the learned potential PET-MAD (60 atoms): 44 s on 16 vCPUs (AMD EPYC).", "r²SCAN relaxation of a fault, with single points of it and of the perfect crystal, in the DFT code (60 atoms): 628 s on 16 vCPUs (AMD EPYC).", "r²SCAN relaxation of a fault under its strain or carriers, with single points of it and of the perfect crystal, in the DFT code (60 atoms): 376 s on 16 vCPUs (AMD EPYC).", "HSE06 single points on r²SCAN's structures, in the DFT code (60 atoms): 643 s on 16 vCPUs (AMD EPYC).", "PBEsol search for the perfect crystal's volume, in the DFT code (2 atoms): 4 s on 8 vCPUs (AMD EPYC).", "PBEsol single points on r²SCAN's structures, in the DFT code (60 atoms): 95 s on 16 vCPUs (AMD EPYC).", "LDA search for the perfect crystal's volume, in the DFT code (2 atoms): 10 s on 8 vCPUs (Intel Xeon).", "LDA single points on r²SCAN's structures, in the DFT code (60 atoms): 129 s on 16 vCPUs (Intel Xeon).", "TASK single points on r²SCAN's structures, in the DFT code (60 atoms): 306 s on 16 vCPUs (AMD EPYC)."]}